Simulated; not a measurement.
{"formula": "TiNbMo", "space_group": "P3m1", "property": "phonon-limited electrical resistivity", "method": {"name": "Harmonic phonons and their coupling to the electrons by linear response in r²SCAN, without spin–orbit coupling, and then the Boltzmann equation, whose result our own script scales to the converged plasma energy", "program": "dft", "known_error": "In our tests it gave 0.35 to 1.6 times the measured resistivities of 37 compounds, and typically 0.85 times."}, "notes": ["Its metals are perfectly ordered here, and a real alloy of them may not be. The resistivity is the ordered model's. Scattering by disorder is left out, and can far outweigh the phonons', so the disordered alloy's may be many times higher.", "The mesh of phonons stands for a supercell 11 Å wide. The electrons' smearing of 0.4 eV, with which the phonons were calculated, can hide a weak charge-density wave. For the sums over the Fermi surface, the phonons and their coupling were interpolated onto a much denser mesh.", "The resistivity that is given without an axis is the inverse of the conductivity's mean over directions, the mean free path is a mean too, and the plasma energy a root mean square.", "Spin fluctuations are left out, and if they are strong here they would add to the resistivity.", "In our tests on 20 superconductors, λ in r²SCAN was typically 1.5 times the value inferred from experiment."], "caution": "Some of these results are doubtful; see the notes after them.", "structure": {"cell": {"a": 4.5, "c": 2.855}, "sites": [["Ti", "1a", 0, 0, 0], ["Nb", "1b", "1/3", "2/3", 0.395], ["Mo", "1c", "2/3", "1/3", 0.6778]], "relaxed_in": "r²SCAN", "starting_structure": "a calculated one from the Alexandria database"}, "values": {"resistivity_300K_microohm_cm": 30, "resistivity_by_axis_300K_microohm_cm": {"a": 36, "c": 22}, "resistivity_rise_300K_percent_per_K": 0.37, "resistivity_77K_microohm_cm": 4.1, "resistivity_of_8nm_wire_along_best_of_three_axes_300K_microohm_cm": 27, "current_weighted_mean_free_path_300K_nm": 3.4, "drude_lifetime_300K_fs": 6.3, "electronic_thermal_conductivity_by_wiedemann_franz_300K_W_per_m_K": 25, "plasma_energy_eV": 5.1, "plasma_energy_by_axis_eV": {"a": 4.6, "c": 6.1}, "root_mean_square_fermi_speed_1e6_m_per_s": 0.38, "states_of_both_spins_at_fermi_level_per_eV_per_atom": 1.16, "electron_phonon_coupling_lambda": 0.78, "transport_electron_phonon_coupling": 0.72, "phonon_energy_below_which_half_of_the_transport_coupling_lies_meV": 20, "phonon_energy_below_which_half_of_the_resistivity_at_77K_lies_meV": 17}, "ground_state": {"method": "r²SCAN", "program": "dft", "energy_above_hull_meV_per_atom": 18, "magnetic_order": "none"}, "notes_on_the_results": {"notes": ["In μΩ cm, the resistivity is 1207 times the transport coupling, λ_tr, over the square of the plasma energy in eV, times 0.95 for how fully 300 K excites the phonons, and times 0.94 for the rest: the current favours the states that scatter least, and the bands change within kT of the Fermi level. The rise with temperature and the value at 77 K are by Ziman's formula, which at 77 K lay 10 to 80% above the full Boltzmann equation in our tests.", "The wire is a square one along c, the best of three directions at right angles, whose walls scatter every electron diffusely. Wires in other directions may differ: in our two tests on cubic metals, they gave up to 7% more in NiAl, and about twice as much in ReO₃.", "The mean free path isn't scaled to the converged plasma energy, and its convergence with the mesh for the Fermi surface wasn't checked. With an eighth of the points on the mesh for the Fermi surface, the resistivity comes out within 1%, and the wire's differs by under 1%. The full mesh's density of states is within 3% of the converged one. The phonons' own mesh wasn't refined. At q = (0.5, 0, 0) and q = (0.5, 0, 0.5) in the reciprocal axes of the cell that is given, where a distortion would double the primitive cell, the phonons are merely interpolated, so an instability there could be missed."]}, "run_times": {"this_property": ["r²SCAN single point (3 atoms, 200 k-points): 5 s on 4 vCPUs (Intel Xeon).", "r²SCAN relaxation (3 atoms, 832 k-points, 8 steps): 20 s on 4 vCPUs (Intel Xeon).", "r²SCAN relaxation (3 atoms, 4,608 k-points, 6 steps): 20 s on 16 vCPUs (Intel Xeon).", "r²SCAN DFPT electron–phonon coupling with its ground state, Boltzmann resistivity and Eliashberg equations (3 atoms, 972 k-points, 36-point q-mesh, 18,432-point fine k- and q-mesh): 12 min on 16 vCPUs (Intel Xeon).", "Together these used 3.4 vCPU-hours."]}}